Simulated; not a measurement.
{"material": "amorphous Si₄O₅N₂", "nominal_atomic_percent": {"N": 18.18, "O": 45.45, "Si": 36.36}, "how_its_cells_were_made": "The learned potential PET-MAD-S 1.6 cooled 6 melts of about 99 atoms (starting temperature 4000 to 4500 K) at 88 to 99 K/ps, with its pressure corrected to DFT's, to 45% of their starting temperature, and then to 300 K in a few ps. VASP, in r²SCAN+rVV10 without spin, then relaxed each glass's atoms and volume at 0 K. Springs kept the hot anions from pairing. So fast a quench leaves more disorder than a real glass has, and the composition may really crystallise or unmix.", "cell": "Number 2 of 6. One cell's values scatter about the glass's.", "atoms_in_the_cell": {"N": 18, "O": 45, "Si": 36}, "structure": {"method": "A learned potential's quench, last relaxed in r²SCAN+rVV10 by our DFT code.", "cubic_cell_side_angstrom": 10.919, "positions_angstrom": {"N": [[4.09, 7.3, 6.14], [1.48, 4.39, 1.58], [10.61, 9.95, 4.97], [1.4, 0.42, 3.91], [5.51, 6.53, 10.65], [8.23, 2.0, 10.81], [5.42, 1.69, 0.6], [9.66, 3.97, 1.36], [1.29, 8.62, 2.98], [0.67, 10.51, 7.99], [9.9, 7.59, 4.3], [6.86, 4.14, 0.97], [9.76, 10.63, 10.29], [4.8, 2.22, 5.57], [3.26, 6.73, 9.02], [5.05, 10.03, 5.4], [9.6, 8.99, 1.79], [3.16, 9.24, 8.15]], "O": [[9.81, 8.07, 6.94], [7.45, 10.58, 0.94], [9.52, 5.63, 6.08], [4.45, 4.23, 0.91], [3.07, 0.52, 6.75], [5.6, 8.0, 8.33], [6.98, 3.26, 7.42], [0.12, 4.97, 4.11], [3.83, 8.31, 3.49], [0.02, 1.54, 6.06], [2.84, 5.0, 6.97], [7.11, 0.01, 3.79], [1.59, 9.74, 10.37], [7.87, 7.97, 9.72], [7.53, 2.21, 5.16], [5.26, 2.98, 3.12], [2.74, 2.68, 3.73], [5.48, 4.07, 9.42], [1.58, 4.62, 9.28], [8.06, 9.46, 5.67], [6.22, 8.21, 4.36], [5.39, 5.13, 6.88], [7.11, 5.8, 8.61], [2.11, 9.29, 5.68], [2.98, 2.61, 10.25], [10.83, 6.51, 2.1], [0.36, 2.69, 10.59], [2.97, 1.12, 1.58], [7.7, 2.24, 2.44], [6.0, 0.81, 7.05], [9.6, 6.1, 8.73], [8.68, 5.6, 3.2], [9.53, 1.25, 3.85], [9.56, 1.46, 8.26], [3.78, 0.26, 10.0], [3.02, 7.1, 1.13], [4.12, 4.75, 4.69], [9.0, 6.4, 0.39], [1.22, 2.25, 8.23], [0.55, 2.0, 2.14], [2.28, 6.24, 3.45], [10.54, 8.22, 9.76], [7.22, 0.38, 9.41], [4.11, 8.77, 10.59], [0.88, 6.47, 7.48]], "Si": [[4.07, 5.55, 6.08], [3.88, 7.16, 10.66], [6.7, 9.72, 4.82], [3.12, 9.75, 9.79], [8.23, 3.13, 1.13], [8.78, 0.97, 9.57], [8.96, 10.0, 0.76], [1.28, 9.7, 4.32], [9.42, 5.6, 1.73], [6.25, 4.54, 8.08], [4.65, 8.4, 4.89], [0.33, 3.3, 1.19], [1.97, 1.57, 2.79], [2.11, 5.71, 8.24], [5.54, 3.17, 1.57], [9.73, 5.89, 4.47], [10.19, 6.53, 7.29], [9.53, 8.77, 5.49], [0.17, 9.76, 9.55], [4.05, 7.82, 7.84], [6.52, 7.14, 9.35], [7.94, 1.41, 3.81], [2.17, 10.11, 7.1], [1.58, 3.04, 9.59], [2.66, 7.59, 2.66], [9.3, 7.18, 9.91], [1.13, 5.29, 2.85], [5.64, 4.84, 10.87], [10.77, 0.7, 4.69], [4.6, 0.58, 6.18], [0.14, 1.22, 7.64], [6.39, 2.22, 6.31], [4.17, 3.16, 4.3], [6.84, 0.92, 0.01], [10.56, 8.1, 2.77], [3.75, 1.45, 0.17]]}}, "density": {"method": "The volume that VASP's r²SCAN+rVV10 gave after the learned potential's quench.", "known_error": "It was 4% from the measured density (root mean square) in 45 oxide glasses and dense films.", "g_per_cm3": 2.53}, "thermal_conductivity": {"method": "Calculated by the harmonic theory of Allen and Feldman, in r²SCAN+rVV10 without spin, by our plane-wave PAW DFT code. That relaxed the cell's atoms again at its volume, to 0.003 eV/Å, and found its force constants by perturbation theory, at 500 eV and Γ. They were interpolated to 4×4×4 wavevectors, with the long-ranged forces of the Born charges. A mode's diffusivity sums its couplings to the others by the heat flux, and we gave that sum's delta function a Gaussian's standard deviation of 1.7 meV, which is four spacings of the lower half of the modes. The modes have Bose–Einstein statistics, and the structure is frozen at every temperature. Anharmonicity, the long free paths of sound waves, any electrons' heat and a film's interfaces are left out.", "known_error": "It usually reads low, and it failed its check on films. For about 55 bulk oxide glasses at room temperature, it gave a median 0.8 of the measured value, and 0.65 to 1.1 for eight in ten. About a quarter of those were measured as diffusivities, which we multiplied by our own heat capacities. For 19 oxide and nitride films the median was 0.8 too, but that range was 0.5 to 1.6, and it predicted the changes between one laboratory's films no better than assuming none. In–Zn and In–Ga–Zn oxides read 0.45 to 0.75, and no oxide of Hf or Zr could be checked. Other temperatures are nearly unchecked, and the cold values can be much lower still, as Si₃N₄'s was at 100 K.", "at_300_k_w_per_m_k": 0.998, "along_x_y_and_z_at_300_k_w_per_m_k": [0.973, 0.948, 1.07], "by_temperature_w_per_m_k": {"100 K": 0.431, "150 K": 0.641, "200 K": 0.796, "250 K": 0.911, "300 K": 0.998, "400 K": 1.12, "500 K": 1.19, "600 K": 1.24}}, "dielectric_response": {"method": "Perturbation theory in r²SCAN+rVV10 by our DFT code, on a shifted 2×2×2 mesh, with the ions' part from the harmonic modes at Γ. One soft mode can dominate that part in a cell.", "known_error": "These weren't themselves checked against measurements. In 356 oxide cells both constants were a median 2% above those of a method in VASP, whose static constant erred by about 25% against measured oxides. That one was 1.6 to 1.8 times too high for five of nine films with much La or Zr, and only 0.4 to 0.6 of the four highest measured constants, those of Nb₂O₅, SrTa₂O₆, LaLuO₃ and a bismuth borate.", "electronic_dielectric_constant": 2.65, "static_dielectric_constant": 4.88, "mean_born_charges_e": {"N": -2.05, "O": -1.72, "Si": 3.17}}, "run_times": ["r²SCAN+rVV10 relaxation, perturbation theory with a field and Allen–Feldman sums in our DFT code (99 atoms): 358 s on 16 vCPUs (AMD EPYC)."]}